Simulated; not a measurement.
{"formula": "CuAuAl2Te4", "space_group": "I-4", "property": "dielectric response", "method": {"name": "r²SCAN perturbation theory for the field, and r²SCAN+rVV10 finite displacements for the vibrations, at 0 K", "program": "dft", "known_error": "In our tests against measurements, in r²SCAN, electronic permittivities over 5, in transition metals' compounds, were typically 16% too high (12 crystals), and static ones under 20 in those compounds were 13% off (10, mostly measured at room temperature)."}, "notes": ["In our tests on crystals that have gaps under 1.5 eV and no Pb or Bi, the electronic permittivity was up to 40% off.", "Our six compounds of Cu had electronic permittivities 15 to 38% too high.", "The indices and the reflectance, at normal incidence, hold well below the gap and above the vibrations, and the polarisability is by Clausius and Mossotti's relation. A single permittivity is a mean over directions, and the single index and the reflectance follow from the mean electronic permittivity. The principal indices are listed lowest first, and the birefringence is their spread.", "Tensors have x along a and y in the plane of a and b, and a Born tensor is that of the atom at its site's listed position, with a row for each direction of the field. An element's sites are numbered in the structure's order.", "The listed frequencies are harmonic, at Γ and transverse, with each degenerate set given once. Stability away from Γ wasn't calculated.", "The static permittivity is for a cell that keeps its shape, so it leaves out any part from a piezoelectric strain.", "The values leave out spin–orbit coupling.", "The remaining notes are on the crystal's structure and ground state.", "r²SCAN+rVV10 puts Cu's and Ag's filled d levels too high, so such a compound's gap is typically 0.6 to 1.1 eV too narrow, and can close.", "With spin–orbit coupling a gap in r²SCAN+rVV10 is usually too narrow, so it needn't be nearer the real one than the gap without."], "caution": "Some of these results are doubtful; see the notes after them.", "structure": {"cell": {"a": 6.12, "c": 12.072}, "sites": [["Cu", "2a", 0, 0, 0], ["Au", "2c", 0, 0.5, 0.25], ["Al", "2b", 0, 0, 0.5], ["Al", "2d", 0, 0.5, 0.75], ["Te", "8g", 0.2388, 0.2521, 0.88]], "relaxed_in": "r²SCAN+rVV10", "starting_structure": "a calculated one from the Open Quantum Materials Database"}, "values": {"static_permittivity": 11.3, "electronic_permittivity": 9.37, "ionic_permittivity": 1.94, "refractive_index": 3.06, "principal_refractive_indices": [3.043, 3.07, 3.07], "birefringence": 0.028, "reflectance_below_the_gap": 0.258, "electronic_polarisability_Å3_per_formula_unit": 39.7, "static_permittivity_tensor": [[11.4, 0, 0], [0, 11.4, 0], [0, 0, 11.2]], "electronic_permittivity_tensor": [[9.43, 0, 0], [0, 9.43, 0], [0, 0, 9.26]], "born_charges_e": [{"site": "Cu", "mean": 0.85, "tensor": [[0.88, 0.11, 0], [-0.11, 0.88, 0], [0, 0, 0.79]]}, {"site": "Au", "mean": 1.28, "tensor": [[1.31, -0.13, 0], [0.13, 1.31, 0], [0, 0, 1.22]]}, {"site": "Al1", "mean": 2.45, "tensor": [[2.41, -0.13, 0], [0.13, 2.41, 0], [0, 0, 2.53]]}, {"site": "Al2", "mean": 2.43, "tensor": [[2.39, -0.16, 0], [0.16, 2.39, 0], [0, 0, 2.53]]}, {"site": "Te", "mean": -1.75, "tensor": [[-1.87, 0.16, -0.63], [0.01, -1.62, -0.02], [-0.6, -0.09, -1.77]]}], "infrared_active_frequencies_cm-1": [34, 48, 77, 79, 120, 136, 162, 163, 286, 293, 313, 325], "permittivity_that_each_adds": [0.2, 0.03, 0.0, 0.08, 0.14, 0.07, 0.08, 0.05, 0.44, 0.23, 0.56, 0.04], "other_optical_frequencies_cm-1": [136, 141, 150], "highest_polar_longitudinal_frequency_cm-1": 329}, "ground_state": {"method": "r²SCAN+rVV10", "program": "dft", "energy_above_hull_meV_per_atom": 24, "magnetic_order": "none"}, "notes_on_the_results": {"notes": ["The least direct gap is only 1.29 eV in r²SCAN+rVV10, whose gaps are usually too narrow, so the electronic permittivity and the figures that grow with it may be too large. In our tests r²SCAN's ε∞ was 7% above measurement in GaAs, but 29% in Cu₂O, whose band edge has d states.", "Of the 1.94 that the ions add to the mean permittivity, 0.56 comes from the vibration at 313 cm⁻¹ (kinetic energy 91% Al), 0.44 from that at 286 cm⁻¹ (82% Al and 18% Te) and 0.23 from that at 293 cm⁻¹ (84% Al and 16% Te). The lowest vibration that adds 0.1 or more is at 34 cm⁻¹ (48% Au, 38% Te and 11% Cu), and adds 0.20. The polar vibrations' mean frequency, weighted by what each adds and taken over inverse squares, is 92 cm⁻¹.", "The lowest optical vibration's kinetic energy is 48% Au, 38% Te and 11% Cu, and the highest one's 91% Al."]}, "run_times": {"this_property": ["r²SCAN+rVV10 finite-difference Γ-point phonons with their ground state (8 atoms, 5×5×5 k-mesh): 55 s on 16 vCPUs (AMD EPYC).", "r²SCAN DFPT permittivity and Born charges with their ground state (8 atoms, 5×5×5 k-mesh, 7×7×7 k-mesh for the density and further k-points of its own for the field's response): 60 s on 16 vCPUs (AMD EPYC).", "Together these used 31 vCPU-minutes."]}}